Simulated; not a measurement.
{"material": "amorphous Ga₀.₆Ti₀.₄O₁.₀₃N₀.₄₄ on GaN", "family": "amorphous insulators on GaN and silicon carbide", "design": {"channel": "GaN", "host": "Ga", "guest": "Ti", "share": 0.4, "nitrogen": 0.3}, "what": "one periodic stack of amorphous Ga₀.₆Ti₀.₄O₁.₀₃N₀.₄₄ and GaN(0001), with two interfaces", "formula": "Ga150Ti20H18N144O58", "method": "Quenched from the melt with the learned potential PET-MAD, and partly relaxed in r²SCAN with the channel's inner planes held. The barriers use this stack's line-up, HSE06 edges for the channel, and dielectric-dependent PBE0 edges for the vibrating glass. The channel is two mirrored halves, whose backs are capped with hydrogen and face each other across a gap.", "check_against_measurements": {"summary": "Barriers for holes were compared with 18 photoemission values from three groups, mostly of simple oxides on GaN. A change of insulator within one group's values was 0.63 eV off, against 1.03 eV for predicting no change, but among the metal oxides alone it was hardly better than predicting no change. Barriers for electrons failed the same check (1.6 eV off, no better than no change), and oxynitrides, the interface's own dipole and the other properties are unchecked.", "properties": {"barrier for holes": {"bar": "missed, with an error in a change of 0.63 eV, where 0.5 was allowed and predicting no change gives 1.03", "least_change_taken_as_resolved": "0.65 eV"}}, "failed": {"barrier for electrons": "an error in a change of 1.63 eV, against a bar of 0.50 and 1.60 for predicting no change"}}, "known_limit": "Against 12 measured cases on GaN and SiC, ten of this method's conduction edges were within about 0.8 eV, as often high as low. MgO's was about 3 eV too low, and that of an oxide of Al and Ti 1.5 eV too high. So a change in the barrier for electrons between insulators was no better than predicting none.", "caveats": ["By our own rule, a cell is partly crystallised if its cations' strongest Bragg peak is over half a perfect crystal's. Glassy ones have 0.15 to 0.4 of it, and some lie between.", "The hybrid's gaps of these glasses can miss those of real films by about 2 eV either way. Silica's is 9.9 eV against a measured 8.9 (Afanas'ev and Stesmans, 2000), and MgO's barriers on GaN are 2.3 eV for holes and 0.1 for electrons, against a measured 1.2 and 2.8 (Supardan and colleagues, 2019)."], "against_photoemission": "This very pair wasn't compared. In the check's Ga₂O₃ on GaN, the insulator's conduction edge over the channel's valence edge is 0.38 eV below one group's measured value, and the barrier for holes is within 0.1 eV of one group's measured value. Nitrogen moves the valence edge, and this design may miss by another amount.", "quench_ps": 14.1, "partly_crystallised": false, "strongest_bragg_peak_of_the_cations": 0.413, "barriers_ev": {"electrons": 0.596, "holes": 0.172}, "r2scan_gap_at_one_k_point_ev": 1.339, "largest_force_left_ev_angstrom": 0.108, "structure_from_learned_potential": {"lattice_angstrom": [[9.567, 5.524, 0.0], [-9.567, 5.524, 0.0], [0.0, 0.0, 46.661]], "sites_fractional": [["Ga", 0.0029, 0.5034, 0.5989], ["Ga", 0.1723, 0.8369, 0.6015], ["Ga", 0.004, 0.0053, 0.5991], ["Ga", 0.169, 0.3353, 0.6006], ["Ga", 0.3374, 0.6702, 0.5993], ["Ga", 0.3359, 0.1708, 0.6025], ["Ga", 0.5066, 0.5038, 0.5993], ["Ga", 0.6744, 0.839, 0.605], ["Ga", 0.502, 0.0022, 0.5976], ["Ga", 0.6691, 0.3343, 0.6018], ["Ga", 0.8359, 0.6714, 0.6018], ["Ga", 0.8366, 0.1703, 0.6005], ["N", 0.1702, 0.6707, 0.5864], ["N", 0.334, 0.0045, 0.5869], ["N", 0.1718, 0.1712, 0.587], ["N", 0.337, 0.5021, 0.5874], ["N", 0.5072, 0.8358, 0.588], ["N", 0.5027, 0.3334, 0.5872], ["N", 0.6714, 0.6728, 0.5877], ["N", 0.8356, 0.0036, 0.5874], ["N", 0.6707, 0.1698, 0.5871], ["N", 0.8345, 0.5029, 0.5877], ["N", 0.004, 0.8362, 0.5878], ["N", 0.0036, 0.3366, 0.5868], ["Ga", 0.1671, 0.6676, 0.5451], ["Ga", 0.3324, 0.0007, 0.5453], ["Ga", 0.168, 0.1674, 0.5454], ["Ga", 0.3336, 0.4998, 0.5454], ["Ga", 0.502, 0.8333, 0.5457], ["Ga", 0.5, 0.3325, 0.5457], ["Ga", 0.6678, 0.6683, 0.5459], ["Ga", 0.8327, 0.9998, 0.5458], ["Ga", 0.6679, 0.168, 0.5453], ["Ga", 0.8328, 0.5004, 0.5457], ["Ga", 0.0004, 0.8331, 0.5458], ["Ga", 0.0005, 0.3335, 0.5452], ["N", 0.0, 0.5, 0.5319], ["N", 0.1667, 0.8333, 0.5319], ["N", 0.0, 0.0, 0.5319], ["N", 0.1667, 0.3333, 0.5319], ["N", 0.3333, 0.6667, 0.5319], ["N", 0.3333, 0.1667, 0.5319], ["N", 0.5, 0.5, 0.5319], ["N", 0.6667, 0.8333, 0.5319], ["N", 0.5, 0.0, 0.5319], ["N", 0.6667, 0.3333, 0.5319], ["N", 0.8333, 0.6667, 0.5319], ["N", 0.8333, 0.1667, 0.5319], ["Ga", 0.0, 0.5, 0.49], ["Ga", 0.1667, 0.8333, 0.49], ["Ga", 0.0, 0.0, 0.49], ["Ga", 0.1667, 0.3333, 0.49], ["Ga", 0.3333, 0.6667, 0.49], ["Ga", 0.3333, 0.1667, 0.49], ["Ga", 0.5, 0.5, 0.49], ["Ga", 0.6667, 0.8333, 0.49], ["Ga", 0.5, 0.0, 0.49], ["Ga", 0.6667, 0.3333, 0.49], ["Ga", 0.8333, 0.6667, 0.49], ["Ga", 0.8333, 0.1667, 0.49], ["N", 0.1667, 0.6667, 0.4763], ["N", 0.3333, 1.0, 0.4763], ["N", 0.1667, 0.1667, 0.4763], ["N", 0.3333, 0.5, 0.4763], ["N", 0.5, 0.8333, 0.4763], ["N", 0.5, 0.3333, 0.4763], ["N", 0.6667, 0.6667, 0.4763], ["N", 0.8333, 1.0, 0.4763], ["N", 0.6667, 0.1667, 0.4763], ["N", 0.8333, 0.5, 0.4763], ["N", 0.0, 0.8333, 0.4763], ["N", 1.0, 0.3333, 0.4763], ["Ga", 0.1667, 0.6667, 0.4343], ["Ga", 0.3333, 1.0, 0.4343], ["Ga", 0.1667, 0.1667, 0.4343], ["Ga", 0.3333, 0.5, 0.4343], ["Ga", 0.5, 0.8333, 0.4343], ["Ga", 0.5, 0.3333, 0.4343], ["Ga", 0.6667, 0.6667, 0.4343], ["Ga", 0.8333, 1.0, 0.4343], ["Ga", 0.6667, 0.1667, 0.4343], ["Ga", 0.8333, 0.5, 0.4343], ["Ga", 0.0, 0.8333, 0.4343], ["Ga", 1.0, 0.3333, 0.4343], ["N", 0.0, 0.5, 0.4206], ["N", 0.1667, 0.8333, 0.4206], ["N", 0.0, 0.0, 0.4206], ["N", 0.1667, 0.3333, 0.4206], ["N", 0.3333, 0.6667, 0.4206], ["N", 0.3333, 0.1667, 0.4206], ["N", 0.5, 0.5, 0.4206], ["N", 0.6667, 0.8333, 0.4206], ["N", 0.5, 0.0, 0.4206], ["N", 0.6667, 0.3333, 0.4206], ["N", 0.8333, 0.6667, 0.4206], ["N", 0.8333, 0.1667, 0.4206], ["Ga", 0.0, 0.5, 0.3787], ["Ga", 0.1667, 0.8333, 0.3787], ["Ga", 0.0, 0.0, 0.3787], ["Ga", 0.1667, 0.3333, 0.3787], ["Ga", 0.3333, 0.6667, 0.3787], ["Ga", 0.3333, 0.1667, 0.3787], ["Ga", 0.5, 0.5, 0.3787], ["Ga", 0.6667, 0.8333, 0.3787], ["Ga", 0.5, 0.0, 0.3787], ["Ga", 0.6667, 0.3333, 0.3787], ["Ga", 0.8333, 0.6667, 0.3787], ["Ga", 0.8333, 0.1667, 0.3787], ["N", 0.1667, 0.6667, 0.3649], ["N", 0.3333, 1.0, 0.3649], ["N", 0.1667, 0.1667, 0.3649], ["N", 0.3333, 0.5, 0.3649], ["N", 0.5, 0.8333, 0.3649], ["N", 0.5, 0.3333, 0.3649], ["N", 0.6667, 0.6667, 0.3649], ["N", 0.8333, 1.0, 0.3649], ["N", 0.6667, 0.1667, 0.3649], ["N", 0.8333, 0.5, 0.3649], ["N", 0.0, 0.8333, 0.3649], ["N", 1.0, 0.3333, 0.3649], ["H", 0.3333, 1.0, 0.3431], ["H", 0.1667, 0.1667, 0.3431], ["H", 0.3333, 0.5, 0.3431], ["H", 0.5, 0.8333, 0.3431], ["H", 0.6667, 0.6667, 0.3431], ["H", 0.6667, 0.1667, 0.3431], ["H", 0.8333, 0.5, 0.3431], ["H", 0.0, 0.8333, 0.3431], ["H", 1.0, 0.3333, 0.3431], ["Ga", 0.0017, 0.5052, 0.9995], ["Ga", 0.1644, 0.8341, 0.0026], ["Ga", 0.9995, 0.0057, 0.0038], ["Ga", 0.1692, 0.3382, 0.9996], ["Ga", 0.332, 0.6681, 0.0014], ["Ga", 0.3347, 0.1637, 0.998], ["Ga", 0.4996, 0.5049, 0.9997], ["Ga", 0.6696, 0.8402, 0.9994], ["Ga", 0.5045, 0.0026, 0.9997], ["Ga", 0.6681, 0.3357, 0.9973], ["Ga", 0.8279, 0.6649, 0.0016], ["Ga", 0.8354, 0.1738, 0.9999], ["N", 0.1663, 0.6694, 0.0145], ["N", 0.3348, 0.9996, 0.0135], ["N", 0.1704, 0.1706, 0.0135], ["N", 0.3347, 0.5035, 0.0144], ["N", 0.501, 0.8337, 0.0135], ["N", 0.4998, 0.336, 0.0117], ["N", 0.6648, 0.6711, 0.014], ["N", 0.8318, 0.0043, 0.0147], ["N", 0.6662, 0.1701, 0.0139], ["N", 0.8339, 0.5026, 0.0138], ["N", 0.9974, 0.835, 0.0145], ["N", 0.0052, 0.3408, 0.014], ["Ga", 0.1661, 0.666, 0.0561], ["Ga", 0.3344, 0.0008, 0.0555], ["Ga", 0.1685, 0.1684, 0.0555], ["Ga", 0.3337, 0.5002, 0.0558], ["Ga", 0.5005, 0.8336, 0.0554], ["Ga", 0.5007, 0.3337, 0.0544], ["Ga", 0.666, 0.6674, 0.0557], ["Ga", 0.8322, 0.0006, 0.0561], ["Ga", 0.6668, 0.1676, 0.0552], ["Ga", 0.8332, 0.4994, 0.0554], ["Ga", 0.9993, 0.833, 0.0563], ["Ga", 0.001, 0.3344, 0.0554], ["N", 0.0, 0.5, 0.0694], ["N", 0.1667, 0.8333, 0.0694], ["N", 0.0, 0.0, 0.0694], ["N", 0.1667, 0.3333, 0.0694], ["N", 0.3333, 0.6667, 0.0694], ["N", 0.3333, 0.1667, 0.0694], ["N", 0.5, 0.5, 0.0694], ["N", 0.6667, 0.8333, 0.0694], ["N", 0.5, 0.0, 0.0694], ["N", 0.6667, 0.3333, 0.0694], ["N", 0.8333, 0.6667, 0.0694], ["N", 0.8333, 0.1667, 0.0694], ["Ga", 0.0, 0.5, 0.1113], ["Ga", 0.1667, 0.8333, 0.1113], ["Ga", 0.0, 0.0, 0.1113], ["Ga", 0.1667, 0.3333, 0.1113], ["Ga", 0.3333, 0.6667, 0.1113], ["Ga", 0.3333, 0.1667, 0.1113], ["Ga", 0.5, 0.5, 0.1113], ["Ga", 0.6667, 0.8333, 0.1113], ["Ga", 0.5, 0.0, 0.1113], ["Ga", 0.6667, 0.3333, 0.1113], ["Ga", 0.8333, 0.6667, 0.1113], ["Ga", 0.8333, 0.1667, 0.1113], ["N", 0.1667, 0.6667, 0.125], ["N", 0.3333, 1.0, 0.125], ["N", 0.1667, 0.1667, 0.125], ["N", 0.3333, 0.5, 0.125], ["N", 0.5, 0.8333, 0.125], ["N", 0.5, 0.3333, 0.125], ["N", 0.6667, 0.6667, 0.125], ["N", 0.8333, 1.0, 0.125], ["N", 0.6667, 0.1667, 0.125], ["N", 0.8333, 0.5, 0.125], ["N", 0.0, 0.8333, 0.125], ["N", 1.0, 0.3333, 0.125], ["Ga", 0.1667, 0.6667, 0.167], ["Ga", 0.3333, 1.0, 0.167], ["Ga", 0.1667, 0.1667, 0.167], ["Ga", 0.3333, 0.5, 0.167], ["Ga", 0.5, 0.8333, 0.167], ["Ga", 0.5, 0.3333, 0.167], ["Ga", 0.6667, 0.6667, 0.167], ["Ga", 0.8333, 1.0, 0.167], ["Ga", 0.6667, 0.1667, 0.167], ["Ga", 0.8333, 0.5, 0.167], ["Ga", 0.0, 0.8333, 0.167], ["Ga", 1.0, 0.3333, 0.167], ["N", 0.0, 0.5, 0.1807], ["N", 0.1667, 0.8333, 0.1807], ["N", 0.0, 0.0, 0.1807], ["N", 0.1667, 0.3333, 0.1807], ["N", 0.3333, 0.6667, 0.1807], ["N", 0.3333, 0.1667, 0.1807], ["N", 0.5, 0.5, 0.1807], ["N", 0.6667, 0.8333, 0.1807], ["N", 0.5, 0.0, 0.1807], ["N", 0.6667, 0.3333, 0.1807], ["N", 0.8333, 0.6667, 0.1807], ["N", 0.8333, 0.1667, 0.1807], ["Ga", 0.0, 0.5, 0.2226], ["Ga", 0.1667, 0.8333, 0.2226], ["Ga", 0.0, 0.0, 0.2226], ["Ga", 0.1667, 0.3333, 0.2226], ["Ga", 0.3333, 0.6667, 0.2226], ["Ga", 0.3333, 0.1667, 0.2226], ["Ga", 0.5, 0.5, 0.2226], ["Ga", 0.6667, 0.8333, 0.2226], ["Ga", 0.5, 0.0, 0.2226], ["Ga", 0.6667, 0.3333, 0.2226], ["Ga", 0.8333, 0.6667, 0.2226], ["Ga", 0.8333, 0.1667, 0.2226], ["N", 0.1667, 0.6667, 0.2364], ["N", 0.3333, 1.0, 0.2364], ["N", 0.1667, 0.1667, 0.2364], ["N", 0.3333, 0.5, 0.2364], ["N", 0.5, 0.8333, 0.2364], ["N", 0.5, 0.3333, 0.2364], ["N", 0.6667, 0.6667, 0.2364], ["N", 0.8333, 1.0, 0.2364], ["N", 0.6667, 0.1667, 0.2364], ["N", 0.8333, 0.5, 0.2364], ["N", 0.0, 0.8333, 0.2364], ["N", 1.0, 0.3333, 0.2364], ["H", 0.3333, 1.0, 0.2582], ["H", 0.1667, 0.1667, 0.2582], ["H", 0.3333, 0.5, 0.2582], ["H", 0.5, 0.8333, 0.2582], ["H", 0.6667, 0.6667, 0.2582], ["H", 0.6667, 0.1667, 0.2582], ["H", 0.8333, 0.5, 0.2582], ["H", 0.0, 0.8333, 0.2582], ["H", 1.0, 0.3333, 0.2582], ["Ga", 0.8053, 0.7985, 0.8297], ["O", 0.0154, 0.5139, 0.6395], ["Ga", 0.9195, 0.493, 0.8857], ["O", 0.5128, 0.9836, 0.961], ["Ga", 0.4886, 0.7653, 0.8277], ["O", 0.6434, 0.784, 0.7739], ["O", 0.3002, 0.6496, 0.9617], ["O", 0.9292, 0.2767, 0.7543], ["N", 0.4169, 0.5924, 0.8065], ["O", 0.0565, 0.4638, 0.8037], ["O", 0.6915, 0.3481, 0.7763], ["Ga", 0.727, 0.046, 0.827], ["O", 0.7072, 0.5897, 0.7535], ["Ga", 0.3444, 0.351, 0.656], ["N", 0.5409, 0.9475, 0.8095], ["O", 0.858, 0.1953, 0.6404], ["O", 0.6969, 0.0406, 0.7331], ["Ti", 0.8343, 0.6836, 0.8929], ["Ga", 0.6392, 0.9496, 0.7709], ["O", 0.6998, 0.3526, 0.9593], ["O", 0.6522, 0.5934, 0.9049], ["Ga", 0.0105, 0.9975, 0.8911], ["O", 0.036, 0.9236, 0.687], ["N", 0.0471, 0.5391, 0.8561], ["Ti", 0.644, 0.6855, 0.9371], ["N", 0.8461, 0.192, 0.8503], ["Ga", 0.0092, 0.3548, 0.8396], ["O", 0.9612, 0.6454, 0.9105], ["O", 0.3631, 0.7329, 0.8554], ["O", 0.4417, 0.3731, 0.7885], ["N", 0.7087, 0.8527, 0.6448], ["N", 0.2022, 0.5547, 0.911], ["O", 0.4581, 0.8588, 0.7496], ["N", 0.9535, 0.119, 0.6955], ["O", 0.8542, 0.331, 0.9059], ["O", 0.6746, 0.7308, 0.6994], ["N", 0.4543, 0.8316, 0.6897], ["O", 0.0117, 0.0193, 0.6392], ["O", 0.1888, 0.5703, 0.745], ["Ga", 0.0071, 0.6709, 0.6554], ["O", 0.629, 0.1356, 0.6846], ["N", 0.4436, 0.5242, 0.7437], ["O", 0.9415, 0.6343, 0.8052], ["Ti", 0.3293, 0.5218, 0.9329], ["Ti", 0.1742, 0.6653, 0.937], ["O", 0.9718, 0.9461, 0.8115], ["N", 0.1593, 0.1062, 0.8636], ["N", 0.9242, 0.8257, 0.8627], ["O", 0.2541, 0.7465, 0.7951], ["Ti", 0.2757, 0.7549, 0.7567], ["O", 0.3789, 0.4596, 0.6883], ["O", 0.4791, 0.0003, 0.6372], ["O", 0.3526, 0.0136, 0.6845], ["Ga", 0.5903, 0.8009, 0.6749], ["O", 0.6313, 0.457, 0.6944], ["N", 0.3592, 0.0805, 0.7894], ["N", 0.8916, 0.3523, 0.6972], ["O", 0.5102, 0.5468, 0.96], ["Ga", 0.3644, 0.9389, 0.8107], ["O", 0.1304, 0.8176, 0.9621], ["Ti", 0.0115, 0.5217, 0.7135], ["Ti", 0.0904, 0.6488, 0.8213], ["O", 0.6825, 0.8564, 0.839], ["Ti", 0.2962, 0.5049, 0.7165], ["Ga", 0.1925, 0.9967, 0.6627], ["Ga", 0.1715, 0.5044, 0.6541], ["Ga", 0.6763, 0.5003, 0.6566], ["O", 0.1689, 0.3443, 0.7315], ["O", 0.6419, 0.018, 0.9055], ["N", 0.3211, 0.3737, 0.9093], ["Ga", 0.2884, 0.2586, 0.9401], ["Ti", 0.5034, 0.8913, 0.9287], ["N", 0.6642, 0.3275, 0.6431], ["Ti", 0.0873, 0.3932, 0.769], ["Ti", 0.315, 0.4103, 0.8178], ["N", 0.3346, 0.1769, 0.6452], ["O", 0.2235, 0.3604, 0.9612], ["O", 0.1951, 0.8601, 0.8335], ["Ti", 0.3101, 0.047, 0.75], ["O", 0.9225, 0.0884, 0.9066], ["O", 0.478, 0.1065, 0.735], ["N", 0.33, 0.1396, 0.9576], ["Ga", 0.8065, 0.154, 0.8895], ["Ga", 0.8502, 0.0374, 0.9446], ["O", 0.691, 0.8651, 0.9581], ["N", 0.1582, 0.2809, 0.7877], ["Ti", 0.6076, 0.5686, 0.7187], ["Ga", 0.279, 0.9774, 0.9372], ["Ga", 0.7907, 0.2886, 0.6639], ["O", 0.9381, 0.5402, 0.7488], ["O", 0.2052, 0.8575, 0.7426], ["Ga", 0.3416, 0.8329, 0.6596], ["O", 0.183, 0.5513, 0.6917], ["N", 0.17, 0.3383, 0.6425], ["Ga", 0.8691, 0.8523, 0.6601], ["O", 0.2581, 0.1667, 0.7336], ["O", 0.9828, 0.9931, 0.9633], ["Ti", 0.6211, 0.458, 0.844], ["N", 0.3157, 0.8473, 0.9201], ["O", 0.6881, 0.6097, 0.8162], ["N", 0.8652, 0.1925, 0.9608], ["N", 0.1962, 0.3991, 0.8502], ["Ga", 0.3027, 0.3221, 0.757], ["O", 0.603, 0.3063, 0.8298], ["O", 0.813, 0.0625, 0.7912], ["O", 0.3236, 0.6687, 0.6391], ["Ga", 0.8471, 0.3396, 0.9467], ["Ga", 0.2617, 0.2977, 0.8735], ["Ti", 0.9789, 0.8396, 0.9474], ["N", 0.1762, 0.8317, 0.6432], ["Ga", 0.8681, 0.194, 0.7183], ["Ga", 0.231, 0.5722, 0.8709], ["O", 0.1107, 0.9542, 0.9177], ["Ga", 0.0419, 0.0466, 0.7171], ["O", 0.8467, 0.8263, 0.9182], ["O", 0.7734, 0.5157, 0.8683], ["Ti", 0.5312, 0.9995, 0.714], ["Ti", 0.8145, 0.5285, 0.7734], ["Ti", 0.0912, 0.9496, 0.8412], ["Ti", 0.5569, 0.604, 0.7798], ["Ga", 0.9901, 0.0839, 0.7841], ["O", 0.5138, 0.4889, 0.639], ["O", 0.8148, 0.6902, 0.9622], ["O", 0.008, 0.5142, 0.9593], ["O", 0.4966, 0.7067, 0.9213], ["Ga", 0.5202, 0.2555, 0.7937], ["O", 0.4317, 0.3964, 0.8488], ["O", 0.992, 0.6441, 0.6934], ["N", 0.8419, 0.6716, 0.6438], ["Ga", 0.0014, 0.1734, 0.658], ["O", 0.992, 0.9903, 0.7528], ["Ti", 0.4944, 0.141, 0.6603]]}, "structure_after_r2scan": {"lattice_angstrom": [[9.567, 5.524, 0.0], [-9.567, 5.524, 0.0], [0.0, 0.0, 46.661]], "sites_fractional": [["Ga", 0.001, 0.5006, 0.5993], ["Ga", 0.1701, 0.8337, 0.6015], ["Ga", 0.0025, 0.0027, 0.5991], ["Ga", 0.1667, 0.3321, 0.6009], ["Ga", 0.3352, 0.6671, 0.5995], ["Ga", 0.3342, 0.1681, 0.6026], ["Ga", 0.5049, 0.5014, 0.5998], ["Ga", 0.6724, 0.8361, 0.6055], ["Ga", 0.5, 0.9998, 0.5981], ["Ga", 0.667, 0.331, 0.6021], ["Ga", 0.8337, 0.668, 0.6023], ["Ga", 0.8348, 0.1676, 0.6006], ["N", 0.1684, 0.6679, 0.5865], ["N", 0.3324, 0.0018, 0.587], ["N", 0.1699, 0.1688, 0.587], ["N", 0.3354, 0.4994, 0.5876], ["N", 0.5052, 0.8334, 0.5882], ["N", 0.5015, 0.3316, 0.5873], ["N", 0.6698, 0.6703, 0.5879], ["N", 0.8337, 0.0008, 0.5876], ["N", 0.6687, 0.1668, 0.5872], ["N", 0.8329, 0.5002, 0.5879], ["N", 0.0018, 0.8334, 0.5879], ["N", 0.0019, 0.3344, 0.5869], ["Ga", 0.1669, 0.6673, 0.5451], ["Ga", 0.3323, 0.0006, 0.5454], ["Ga", 0.1678, 0.1673, 0.5454], ["Ga", 0.3335, 0.4995, 0.5456], ["Ga", 0.5019, 0.8331, 0.5459], ["Ga", 0.5, 0.3325, 0.5458], ["Ga", 0.6676, 0.668, 0.5461], ["Ga", 0.8324, 0.9995, 0.5459], ["Ga", 0.6675, 0.1676, 0.5454], ["Ga", 0.8326, 0.5002, 0.5459], ["Ga", 0.0001, 0.8327, 0.5459], ["Ga", 0.0004, 0.3333, 0.5453], ["N", 0.0, 0.5, 0.5319], ["N", 0.1667, 0.8333, 0.5319], ["N", 0.0, 0.0, 0.5319], ["N", 0.1667, 0.3333, 0.5319], ["N", 0.3333, 0.6667, 0.5319], ["N", 0.3333, 0.1667, 0.5319], ["N", 0.5, 0.5, 0.5319], ["N", 0.6667, 0.8333, 0.5319], ["N", 0.5, 0.0, 0.5319], ["N", 0.6667, 0.3333, 0.5319], ["N", 0.8333, 0.6667, 0.5319], ["N", 0.8333, 0.1667, 0.5319], ["Ga", 0.0, 0.5, 0.49], ["Ga", 0.1667, 0.8333, 0.49], ["Ga", 0.0, 0.0, 0.49], ["Ga", 0.1667, 0.3333, 0.49], ["Ga", 0.3333, 0.6667, 0.49], ["Ga", 0.3333, 0.1667, 0.49], ["Ga", 0.5, 0.5, 0.49], ["Ga", 0.6667, 0.8333, 0.49], ["Ga", 0.5, 0.0, 0.49], ["Ga", 0.6667, 0.3333, 0.49], ["Ga", 0.8333, 0.6667, 0.49], ["Ga", 0.8333, 0.1667, 0.49], ["N", 0.1667, 0.6667, 0.4763], ["N", 0.3333, 1.0, 0.4763], ["N", 0.1667, 0.1667, 0.4763], ["N", 0.3333, 0.5, 0.4763], ["N", 0.5, 0.8333, 0.4763], ["N", 0.5, 0.3333, 0.4763], ["N", 0.6667, 0.6667, 0.4763], ["N", 0.8333, 1.0, 0.4763], ["N", 0.6667, 0.1667, 0.4763], ["N", 0.8333, 0.5, 0.4763], ["N", 0.0, 0.8333, 0.4763], ["N", 1.0, 0.3333, 0.4763], ["Ga", 0.1667, 0.6667, 0.4343], ["Ga", 0.3333, 1.0, 0.4343], ["Ga", 0.1667, 0.1667, 0.4343], ["Ga", 0.3333, 0.5, 0.4343], ["Ga", 0.5, 0.8333, 0.4343], ["Ga", 0.5, 0.3333, 0.4343], ["Ga", 0.6667, 0.6667, 0.4343], ["Ga", 0.8333, 1.0, 0.4343], ["Ga", 0.6667, 0.1667, 0.4343], ["Ga", 0.8333, 0.5, 0.4343], ["Ga", 0.0, 0.8333, 0.4343], ["Ga", 1.0, 0.3333, 0.4343], ["N", 0.0, 0.5, 0.4206], ["N", 0.1667, 0.8333, 0.4206], ["N", 0.0, 0.0, 0.4206], ["N", 0.1667, 0.3333, 0.4206], ["N", 0.3333, 0.6667, 0.4206], ["N", 0.3333, 0.1667, 0.4206], ["N", 0.5, 0.5, 0.4206], ["N", 0.6667, 0.8333, 0.4206], ["N", 0.5, 0.0, 0.4206], ["N", 0.6667, 0.3333, 0.4206], ["N", 0.8333, 0.6667, 0.4206], ["N", 0.8333, 0.1667, 0.4206], ["Ga", 0.0, 0.5, 0.3787], ["Ga", 0.1667, 0.8333, 0.3787], ["Ga", 0.0, 0.0, 0.3787], ["Ga", 0.1667, 0.3333, 0.3787], ["Ga", 0.3333, 0.6667, 0.3787], ["Ga", 0.3333, 0.1667, 0.3787], ["Ga", 0.5, 0.5, 0.3787], ["Ga", 0.6667, 0.8333, 0.3787], ["Ga", 0.5, 0.0, 0.3787], ["Ga", 0.6667, 0.3333, 0.3787], ["Ga", 0.8333, 0.6667, 0.3787], ["Ga", 0.8333, 0.1667, 0.3787], ["N", 0.1667, 0.6667, 0.3649], ["N", 0.3333, 1.0, 0.3649], ["N", 0.1667, 0.1667, 0.3649], ["N", 0.3333, 0.5, 0.3649], ["N", 0.5, 0.8333, 0.3649], ["N", 0.5, 0.3333, 0.3649], ["N", 0.6667, 0.6667, 0.3649], ["N", 0.8333, 1.0, 0.3649], ["N", 0.6667, 0.1667, 0.3649], ["N", 0.8333, 0.5, 0.3649], ["N", 0.0, 0.8333, 0.3649], ["N", 1.0, 0.3333, 0.3649], ["H", 0.3333, 1.0, 0.3431], ["H", 0.1667, 0.1667, 0.3431], ["H", 0.3333, 0.5, 0.3431], ["H", 0.5, 0.8333, 0.3431], ["H", 0.6667, 0.6667, 0.3431], ["H", 0.6667, 0.1667, 0.3431], ["H", 0.8333, 0.5, 0.3431], ["H", 0.0, 0.8333, 0.3431], ["H", 1.0, 0.3333, 0.3431], ["Ga", 0.9993, 0.5012, 0.9994], ["Ga", 0.1626, 0.8306, 0.0023], ["Ga", 0.9981, 0.0029, 0.0035], ["Ga", 0.1682, 0.3354, 0.9999], ["Ga", 0.3295, 0.6644, 0.0008], ["Ga", 0.3324, 0.1589, 0.9979], ["Ga", 0.4973, 0.5008, 0.0003], ["Ga", 0.6674, 0.836, 0.9998], ["Ga", 0.5025, 0.9984, 0.9996], ["Ga", 0.6663, 0.3324, 0.9976], ["Ga", 0.8262, 0.662, 0.0018], ["Ga", 0.8336, 0.1695, 0.0001], ["N", 0.1645, 0.666, 0.0143], ["N", 0.3331, 0.9957, 0.0136], ["N", 0.1689, 0.1677, 0.0135], ["N", 0.333, 0.5012, 0.0145], ["N", 0.4988, 0.8295, 0.0135], ["N", 0.4976, 0.3319, 0.0119], ["N", 0.6631, 0.6678, 0.0143], ["N", 0.8304, 0.0006, 0.0148], ["N", 0.6643, 0.1662, 0.0139], ["N", 0.8326, 0.4998, 0.0139], ["N", 0.9962, 0.8325, 0.0145], ["N", 0.0036, 0.3375, 0.0139], ["Ga", 0.166, 0.6658, 0.0559], ["Ga", 0.3342, 0.0002, 0.0554], ["Ga", 0.1682, 0.1679, 0.0554], ["Ga", 0.3334, 0.5002, 0.0558], ["Ga", 0.5, 0.8329, 0.0554], ["Ga", 0.5002, 0.333, 0.0544], ["Ga", 0.6658, 0.6671, 0.0558], ["Ga", 0.8321, 0.0003, 0.0561], ["Ga", 0.6663, 0.167, 0.0552], ["Ga", 0.8331, 0.4992, 0.0554], ["Ga", 0.9992, 0.8328, 0.0563], ["Ga", 0.0008, 0.3342, 0.0554], ["N", 0.0, 0.5, 0.0694], ["N", 0.1667, 0.8333, 0.0694], ["N", 0.0, 0.0, 0.0694], ["N", 0.1667, 0.3333, 0.0694], ["N", 0.3333, 0.6667, 0.0694], ["N", 0.3333, 0.1667, 0.0694], ["N", 0.5, 0.5, 0.0694], ["N", 0.6667, 0.8333, 0.0694], ["N", 0.5, 0.0, 0.0694], ["N", 0.6667, 0.3333, 0.0694], ["N", 0.8333, 0.6667, 0.0694], ["N", 0.8333, 0.1667, 0.0694], ["Ga", 0.0, 0.5, 0.1113], ["Ga", 0.1667, 0.8333, 0.1113], ["Ga", 0.0, 0.0, 0.1113], ["Ga", 0.1667, 0.3333, 0.1113], ["Ga", 0.3333, 0.6667, 0.1113], ["Ga", 0.3333, 0.1667, 0.1113], ["Ga", 0.5, 0.5, 0.1113], ["Ga", 0.6667, 0.8333, 0.1113], ["Ga", 0.5, 0.0, 0.1113], ["Ga", 0.6667, 0.3333, 0.1113], ["Ga", 0.8333, 0.6667, 0.1113], ["Ga", 0.8333, 0.1667, 0.1113], ["N", 0.1667, 0.6667, 0.125], ["N", 0.3333, 1.0, 0.125], ["N", 0.1667, 0.1667, 0.125], ["N", 0.3333, 0.5, 0.125], ["N", 0.5, 0.8333, 0.125], ["N", 0.5, 0.3333, 0.125], ["N", 0.6667, 0.6667, 0.125], ["N", 0.8333, 1.0, 0.125], ["N", 0.6667, 0.1667, 0.125], ["N", 0.8333, 0.5, 0.125], ["N", 0.0, 0.8333, 0.125], ["N", 1.0, 0.3333, 0.125], ["Ga", 0.1667, 0.6667, 0.167], ["Ga", 0.3333, 1.0, 0.167], ["Ga", 0.1667, 0.1667, 0.167], ["Ga", 0.3333, 0.5, 0.167], ["Ga", 0.5, 0.8333, 0.167], ["Ga", 0.5, 0.3333, 0.167], ["Ga", 0.6667, 0.6667, 0.167], ["Ga", 0.8333, 1.0, 0.167], ["Ga", 0.6667, 0.1667, 0.167], ["Ga", 0.8333, 0.5, 0.167], ["Ga", 0.0, 0.8333, 0.167], ["Ga", 1.0, 0.3333, 0.167], ["N", 0.0, 0.5, 0.1807], ["N", 0.1667, 0.8333, 0.1807], ["N", 0.0, 0.0, 0.1807], ["N", 0.1667, 0.3333, 0.1807], ["N", 0.3333, 0.6667, 0.1807], ["N", 0.3333, 0.1667, 0.1807], ["N", 0.5, 0.5, 0.1807], ["N", 0.6667, 0.8333, 0.1807], ["N", 0.5, 0.0, 0.1807], ["N", 0.6667, 0.3333, 0.1807], ["N", 0.8333, 0.6667, 0.1807], ["N", 0.8333, 0.1667, 0.1807], ["Ga", 0.0, 0.5, 0.2226], ["Ga", 0.1667, 0.8333, 0.2226], ["Ga", 0.0, 0.0, 0.2226], ["Ga", 0.1667, 0.3333, 0.2226], ["Ga", 0.3333, 0.6667, 0.2226], ["Ga", 0.3333, 0.1667, 0.2226], ["Ga", 0.5, 0.5, 0.2226], ["Ga", 0.6667, 0.8333, 0.2226], ["Ga", 0.5, 0.0, 0.2226], ["Ga", 0.6667, 0.3333, 0.2226], ["Ga", 0.8333, 0.6667, 0.2226], ["Ga", 0.8333, 0.1667, 0.2226], ["N", 0.1667, 0.6667, 0.2364], ["N", 0.3333, 1.0, 0.2364], ["N", 0.1667, 0.1667, 0.2364], ["N", 0.3333, 0.5, 0.2364], ["N", 0.5, 0.8333, 0.2364], ["N", 0.5, 0.3333, 0.2364], ["N", 0.6667, 0.6667, 0.2364], ["N", 0.8333, 1.0, 0.2364], ["N", 0.6667, 0.1667, 0.2364], ["N", 0.8333, 0.5, 0.2364], ["N", 0.0, 0.8333, 0.2364], ["N", 1.0, 0.3333, 0.2364], ["H", 0.3333, 1.0, 0.2582], ["H", 0.1667, 0.1667, 0.2582], ["H", 0.3333, 0.5, 0.2582], ["H", 0.5, 0.8333, 0.2582], ["H", 0.6667, 0.6667, 0.2582], ["H", 0.6667, 0.1667, 0.2582], ["H", 0.8333, 0.5, 0.2582], ["H", 0.0, 0.8333, 0.2582], ["H", 1.0, 0.3333, 0.2582], ["Ga", 0.7892, 0.7715, 0.8292], ["O", 0.0128, 0.5097, 0.6397], ["Ga", 0.9002, 0.4702, 0.8847], ["O", 0.4986, 0.9674, 0.9612], ["Ga", 0.4738, 0.7387, 0.8276], ["O", 0.6218, 0.7558, 0.7744], ["O", 0.2916, 0.6409, 0.9612], ["O", 0.9102, 0.2527, 0.7548], ["N", 0.3999, 0.5632, 0.8076], ["O", 0.0412, 0.4387, 0.8034], ["O", 0.6774, 0.3261, 0.7766], ["Ga", 0.7097, 0.019, 0.8277], ["O", 0.6826, 0.5607, 0.7531], ["Ga", 0.3402, 0.343, 0.6558], ["N", 0.5247, 0.9209, 0.81], ["O", 0.8538, 0.1884, 0.6403], ["O", 0.6876, 0.0194, 0.7328], ["Ti", 0.8195, 0.6619, 0.8936], ["Ga", 0.6236, 0.9246, 0.7715], ["O", 0.6935, 0.3433, 0.9596], ["O", 0.6408, 0.5747, 0.9069], ["Ga", 0.9925, 0.9762, 0.8909], ["O", 0.0297, 0.9107, 0.6865], ["N", 0.029, 0.5155, 0.8555], ["Ti", 0.6365, 0.6742, 0.9379], ["N", 0.828, 0.168, 0.8506], ["Ga", 0.9915, 0.33, 0.8395], ["O", 0.9486, 0.6234, 0.9096], ["O", 0.3428, 0.7108, 0.8538], ["O", 0.4234, 0.3423, 0.789], ["N", 0.7025, 0.8444, 0.6456], ["N", 0.1917, 0.5403, 0.9106], ["O", 0.4471, 0.8407, 0.7497], ["N", 0.941, 0.0981, 0.6947], ["O", 0.8404, 0.3125, 0.9059], ["O", 0.6431, 0.7037, 0.7008], ["N", 0.4474, 0.8262, 0.6892], ["O", 0.0087, 0.0146, 0.639], ["O", 0.1728, 0.5419, 0.7452], ["Ga", 0.0034, 0.6662, 0.6558], ["O", 0.6213, 0.1287, 0.6855], ["N", 0.4187, 0.4935, 0.7452], ["O", 0.9204, 0.6058, 0.8046], ["Ti", 0.3201, 0.5098, 0.9322], ["Ti", 0.1631, 0.6522, 0.9362], ["O", 0.9553, 0.9199, 0.811], ["N", 0.1428, 0.0831, 0.8632], ["N", 0.9074, 0.8014, 0.8626], ["O", 0.2386, 0.7205, 0.7943], ["Ti", 0.2646, 0.7293, 0.7562], ["O", 0.3746, 0.4321, 0.6906], ["O", 0.4741, 0.9955, 0.6376], ["O", 0.344, 0.0112, 0.6846], ["Ga", 0.58, 0.7881, 0.6753], ["O", 0.6264, 0.4407, 0.6943], ["N", 0.3445, 0.051, 0.7893], ["N", 0.887, 0.3362, 0.6974], ["O", 0.5042, 0.5378, 0.9609], ["Ga", 0.3471, 0.9094, 0.8117], ["O", 0.1223, 0.8073, 0.9621], ["Ti", 0.0043, 0.5062, 0.7136], ["Ti", 0.0712, 0.6226, 0.8205], ["O", 0.6667, 0.829, 0.8396], ["Ti", 0.2764, 0.4703, 0.7174], ["Ga", 0.1867, 0.9918, 0.6621], ["Ga", 0.1678, 0.4992, 0.6542], ["Ga", 0.6721, 0.4937, 0.6569], ["O", 0.1467, 0.3107, 0.7316], ["O", 0.6282, 0.0004, 0.906], ["N", 0.3089, 0.3586, 0.9092], ["Ga", 0.2806, 0.2484, 0.9405], ["Ti", 0.4893, 0.8745, 0.9289], ["N", 0.6604, 0.3212, 0.6433], ["Ti", 0.0692, 0.3665, 0.7694], ["Ti", 0.2977, 0.3825, 0.8186], ["N", 0.33, 0.1708, 0.6447], ["O", 0.221, 0.3542, 0.9615], ["O", 0.1736, 0.8317, 0.8328], ["Ti", 0.2983, 0.0193, 0.7502], ["O", 0.9097, 0.072, 0.9066], ["O", 0.4688, 0.0906, 0.7353], ["N", 0.3164, 0.1254, 0.9578], ["Ga", 0.7919, 0.1354, 0.8898], ["Ga", 0.8414, 0.0275, 0.9448], ["O", 0.6858, 0.8549, 0.9586], ["N", 0.1387, 0.2521, 0.7882], ["Ti", 0.5803, 0.5391, 0.718], ["Ga", 0.2701, 0.9665, 0.9364], ["Ga", 0.7842, 0.2791, 0.6643], ["O", 0.9244, 0.5185, 0.7481], ["O", 0.1926, 0.8312, 0.7425], ["Ga", 0.3365, 0.8282, 0.6593], ["O", 0.1804, 0.5345, 0.6924], ["N", 0.1666, 0.3332, 0.6428], ["Ga", 0.8668, 0.8495, 0.6599], ["O", 0.2346, 0.1333, 0.735], ["O", 0.9761, 0.9848, 0.9633], ["Ti", 0.6039, 0.43, 0.8432], ["N", 0.3043, 0.8344, 0.9196], ["O", 0.671, 0.5829, 0.8158], ["N", 0.8579, 0.1831, 0.961], ["N", 0.1785, 0.3756, 0.8506], ["Ga", 0.2823, 0.29, 0.7585], ["O", 0.5853, 0.2758, 0.8301], ["O", 0.7946, 0.0363, 0.7919], ["O", 0.3199, 0.6632, 0.6393], ["Ga", 0.84, 0.3297, 0.9465], ["Ga", 0.2447, 0.2749, 0.8739], ["Ti", 0.973, 0.8314, 0.9475], ["N", 0.1719, 0.8269, 0.6431], ["Ga", 0.8583, 0.1745, 0.7183], ["Ga", 0.2133, 0.5507, 0.8703], ["O", 0.0998, 0.9392, 0.9172], ["Ga", 0.0327, 0.0298, 0.7173], ["O", 0.8387, 0.8106, 0.9178], ["O", 0.7519, 0.4921, 0.8685], ["Ti", 0.5254, 0.986, 0.7147], ["Ti", 0.797, 0.5051, 0.7722], ["Ti", 0.0729, 0.9247, 0.8412], ["Ti", 0.5402, 0.5765, 0.7801], ["Ga", 0.9706, 0.0571, 0.784], ["O", 0.5098, 0.485, 0.6395], ["O", 0.8095, 0.6817, 0.9625], ["O", 0.0006, 0.5049, 0.9594], ["O", 0.4886, 0.6943, 0.9216], ["Ga", 0.5051, 0.2272, 0.7938], ["O", 0.415, 0.3706, 0.849], ["O", 0.9942, 0.634, 0.6935], ["N", 0.838, 0.666, 0.6443], ["Ga", 0.9967, 0.1674, 0.6583], ["O", 0.9577, 0.9662, 0.7514], ["Ti", 0.4891, 0.1347, 0.6615]]}, "definitions": "The barrier for holes is the channel's valence edge less the insulator's, and that for electrons is the insulator's conduction edge less the channel's. By our own rule, the glass's valence edge passes over one filled level for every 20 anions, which in oxides usually puts it 0.2 to 0.7 eV under the highest, and with nitrogen can put it further. Its conduction edge passes over up to as many empty levels that are spread over fewer than ten atoms.", "run_times": ["r²SCAN and HSE06 on the channel's crystal (4 atoms): 11 s on 16 vCPUs (Intel Xeon).", "melt, quench and vibrations of the glass with PET-MAD, 6 runs (119 atoms): 2,695 to 4,196 s each on 4 vCPUs (AMD EPYC).", "r²SCAN relaxation of the glass in the DFT code, 6 runs (119 atoms): 353 to 992 s each on 16 vCPUs (Intel Xeon).", "levels of the glass in the DFT code, once with HSE06 and twice with dielectric-dependent PBE0, 6 runs (119 atoms): 657 to 933 s each on 16 vCPUs (Intel Xeon).", "melt and quench of the insulator on the channel with PET-MAD, 10 runs (300 atoms): 1,339 to 2,531 s each on 16 vCPUs (AMD EPYC).", "r²SCAN relaxation of the stack in the DFT code, 10 runs (390 atoms): 458 to 1,403 s each on 16 vCPUs (Intel Xeon)."]}